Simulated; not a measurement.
{"formula": "GaN", "space_group": "P6_3mc", "property": "point defect", "of": {"defect": "interstitial Mg"}, "method": {"name": "DD-RSH-CAM supercell at one k-point, with the atoms relaxed from where r²SCAN left them after a search in PBEsol, and corrected for its size, with r²SCAN's changes of energy in a larger supercell of 140 atoms", "program": "VASP 6.6.1, with our DFT code for the band gap and the permittivities, and pydefect 0.10.1 for the correction", "known_error": "This sort of defect wasn't checked systematically, but donors' levels deeper than 0.1 eV were 0.4 eV from measured ones on average, and anion vacancies' 0.2 eV; those tests had no larger supercell and no relaxation in the hybrid. This method failed a later check on impurities of many sorts, though it would have passed without the cases in Ge. It missed 6 of 24 measured levels, and we allowed at most a fifth. With each missed one put at a band edge, it was off by 19% of the gap on average, and a guess of mid-gap by 28%. That leaves out 82 more, which it hadn't settled or hadn't been run for. Of the 17 in hosts other than Ge it missed 3, and was off by 14%, against that guess's 25%."}, "notes": ["Charges from +2 to 0 were calculated, in a supercell of 72 atoms whose images lie 9.5 Å apart. There, at one mean-value k-point, away from Γ, VASP relaxed seven defect structures with PBEsol, and then, with r²SCAN, the best at each charge that the defect held. A relaxation stops, often at its first step in the second functional, once it is predicted to gain under 4 meV more in the first or 8 meV in the second, and that gain is counted. One that runs out of steps may have up to 50 meV left. The size correction (after Kumagai and Oba) uses a static permittivity of 9.6 to 10.6 by axis.", "Only the nearest neighbours are listed, so longer bonds may be left out.", "A shallow level's depth isn't the hybrid's own, since the model takes its mass and permittivity from the study in r²SCAN.", "The remaining notes are on the crystal's structure and ground state.", "The gap in r²SCAN is typically 20 to 30% too narrow, by our tests."], "caution": "Some of these results are doubtful; see the notes after them.", "structure": {"cell": {"a": 3.183, "c": 5.183}, "sites": [["Ga", "2b", "1/3", "2/3", 0], ["N", "2b", "1/3", "2/3", 0.3768]], "relaxed_in": "r²SCAN", "starting_structure": "a calculated one from the Materials Project"}, "values": {"host_band_gap_eV": 3.63, "stable_charges": [2, 1, 0], "further_charges_may_be_stable": true, "transition_levels": [{"charges": "+2/+1", "above_valence_band_eV": 3.52, "below_conduction_band_eV": 0.11, "kind": "shallow donor"}, {"charges": "+1/0", "above_valence_band_eV": 3.6, "below_conduction_band_eV": 0.03, "kind": "shallow donor"}]}, "ground_state": {"method": "r²SCAN", "program": "our DFT code", "energy_above_hull_meV_per_atom": 0, "magnetic_order": "none"}, "notes_on_the_results": {"notes": ["VASP then relaxed the perfect cell and two of the defect's structures in DD-RSH-CAM, on the same lattice. The perfect cell's atoms hardly moved. The valence-band top is the perfect cell's highest level, moved by r²SCAN's step from its k-point to the true top, and the gap of 3.6 eV is DD-RSH-CAM's by our DFT code. DD-RSH-CAM's share of exact exchange falls from 100% at short range to 18% at long range, which is the inverse of the crystal's electronic permittivity, and is half way between at 0.3 Å.", "With r²SCAN, VASP also relaxed the states that are stable or nearly so in a larger supercell, of 140 atoms whose images lie 12.2 Å apart, and corrected them likewise. That changed their energies by −0.18 eV at +2. DD-RSH-CAM wasn't run in that cell, and its energies at those charges are given the same changes.", "As the Fermi level rises through the gap, the defect's charge goes from +2 to +1, then 0. (+2/+1) is shallow: no deeper state of its electron was found, and a hydrogen-like model with a calculated band mass of 0.19 free-electron masses binds it by roughly 0.11 eV. (+1/0) is shallow: no deeper state of its electron was found, and a hydrogen-like model with a calculated band mass of 0.19 free-electron masses binds it by roughly 0.027 eV. No negative state was found to be stable in the gap.", "Counting from the valence-band top, the study from r²SCAN's energies, in HSE06's gap of 3.2 eV, has (+2/+1) shallow, about 0.11 eV from the conduction-band bottom by a hydrogen-like model; (+1/0) shallow, about 0.027 eV from the conduction-band bottom by a hydrogen-like model.", "At a charge of +2, it has 6 N at 2.03 to 2.39 Å and 3 Ga at 2.33 Å.", "In DD-RSH-CAM some of the charge is in a band at a charge of +1, so that state is left out.", "The defect's own relaxation in DD-RSH-CAM gained 0.01 eV at +2.", "No run was made at a negative charge, since the search stops where PBEsol shows no level of the defect's own for more electrons, so such a state isn't ruled out.", "These further numbers aren't settled. A state at a charge of +1 isn't counted, since some of the charge is in a band. If it is counted, then by DD-RSH-CAM's own states, at +2 and +1, (+2/+1) lies 0.43 eV inside the conduction band. The energy of so spread an electron depends on the cell. At its one k-point, the perfect crystal's lowest empty level lies 1.26 eV above the conduction-band bottom, and the electron gains up to 0.35 eV by exchange with itself."]}, "run_times": {"this_property": ["Our DFT code, r²SCAN DFPT permittivity and Born charges with their ground state (4 atoms, 486 k-points, 486-point k-mesh for the density and further k-points of its own for the field's response): 12 s on 4 vCPUs (Intel Xeon).", "Our DFT code, RPA@r²SCAN dielectric matrix at one q-point with its ground state (4 atoms, 18 k-points, 408 empty bands, 150 eV screening cutoff): 4 s on 4 vCPUs (AMD EPYC).", "Our DFT code, DD-RSH-CAM single point (4 atoms, 245 k-points): 9 s on 16 vCPUs (AMD EPYC).", "Our DFT code, r²SCAN single point (4 atoms, 245 k-points): 5 s on 4 vCPUs (AMD EPYC).", "Our DFT code, HSE06 single point (4 atoms, 245 k-points): 9 s on 16 vCPUs (AMD EPYC).", "Our DFT code, r²SCAN single point with band energies (4 atoms, 486 k-points, bands at 4 k-points): 3 s on 4 vCPUs (AMD EPYC).", "Our DFT code, r²SCAN DFPT Γ-point phonons, permittivity and Born charges with their ground state (4 atoms, 486 k-points, 486-point k-mesh for the density and further k-points of its own for the field's response): 17 s on 4 vCPUs (AMD EPYC).", "pydefect, finite-size charge corrections, 8 runs: 2 to 4 s each on 4 vCPUs (Intel Xeon), summing to 18 s.", "Its runs, timed or not, include those on the perfect crystal, and the semilocal search for the defect's structures."]}}